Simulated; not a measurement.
{"formula": "YCd4O(BO3)3", "space_group": "Cm", "property": "the gap in a hybrid that is tuned to an exact condition in this crystal", "method": {"name": "an optimally tuned hybrid, starting from the crystal as relaxed in r²SCAN", "program": "Our DFT code; Quantum ESPRESSO 7.5 and the patched development version 8.0dev_s227 for the tuning; Wannier90 4.0.3", "run_in": "an optimally tuned hybrid with spin–orbit coupling", "in_general": "It is a PBE-based variant of Wing et al.'s hybrid (arXiv:2012.03278). Exact exchange has a share 1/ε∞ at long range. At short range it is tuned until removing an electron from a valence Wannier function costs its level's depth. Elements beyond Ni bring spin–orbit coupling. On 16 simple solids' measured cells, ours missed measured gaps by 0.13 eV on average, 0.4 at worst, allowing for omitted zero-point motion. Quantum ESPRESSO gives the energies, Wannier90 the function, pydefect the images' term and our DFT code the bands. Our own scripts find the share and the function's level and spread, and take spin–orbit coupling and off-mesh edges from a simpler hybrid.", "caveats": ["With r²SCAN's permittivity in place of a hybrid's, this version's gaps lay 0.1 eV under the published method's on average in 16 solids, and 0.3 eV under at most."]}, "notes": ["The crystal as relaxed in r²SCAN was calculated, with no atom moved, in a hybrid based on PBE whose share of exact exchange changes smoothly with the distance between electrons, from one value to another, and is half-way at 1.3 Å. That distance, set by a range parameter of 0.2 per bohr, is held fixed. Quantum ESPRESSO and Wannier90 tuned the share, and our DFT code gave the bands."], "structure": {"cell": {"a": 7.924, "b": 15.726, "c": 3.491, "beta": 99.99}, "sites": [["Y", "2a", 0.0006, 0, -0.0041], ["Cd", "4b", 0.1401, 0.3882, 0.3351], ["Cd", "4b", 0.2615, 0.184, 0.6337], ["B", "2a", 0.3693, 0, 0.7062], ["B", "4b", 0.4513, 0.3039, 0.0868], ["O", "2a", 0.195, 0, 0.5832], ["O", "2a", 0.8236, 0, 0.4231], ["O", "4b", 0.0879, 0.1417, 0.0681], ["O", "4b", 0.2901, 0.324, 0.8919], ["O", "4b", 0.4556, 0.0763, 0.7671], ["O", "4b", 0.476, 0.2323, 0.3129]], "relaxed_in": "r²SCAN", "starting_structure": "a measured one from the Crystallography Open Database"}, "values": {"band_gap_by_the_optimally_tuned_hybrid_in_eV": 4.65, "excess_of_the_least_direct_gap_over_the_band_gap_by_the_optimally_tuned_hybrid_in_eV": 0.15, "tuned_share_of_exact_exchange_at_short_range_in_%": 25.6, "spread_of_the_Wannier_function_that_it's_tuned_on_in_Å²": 1.18}, "notes_on_the_results": {"notes": ["At long range the share is 28.0%, the inverse of the electronic permittivity, which by perturbation theory in r²SCAN is 3.57, the mean of the principal values 3.42, 3.58 and 3.71.", "The share at short range was tuned on a Wannier function of the topmost isolated valence bands (50 per formula unit). Of the functions nearest to O, which make up 93% of the levels near the valence top, it had the highest mean level in a first trial. Its centre is at O, and its spread is 1.18 Å².", "In exact theory, taking an electron out of the highest filled level costs just that level's depth. A solid's bands are too spread out to show whether a hybrid obeys this, so it is asked of the function. In a cell of 54 atoms, with 0.67 eV added for the hole's periodic images, taking the electron out cost 0.03 eV more than the depth at a share of 25%, and 0.23 eV less than the depth at a share of 31%. A straight line through those gives the tuned share, 25.6%. An error of a tenth in the images' term would move that by 1.6 points.", "Band gap in the tuned hybrid, with spin–orbit coupling: 4.65 eV, indirect, from the zone-boundary point k = (0, 1, 0) to Γ. The least direct gap is 4.80 eV, at Γ. Without the coupling the band gap is the same. The change that the coupling makes was found on a coarser k-mesh. Here k is in the reciprocal axes of the conventional cell."]}, "run_times": {"this_calculation": ["Our DFT code, r²SCAN DFPT permittivity and Born charges with their ground state (18 atoms, 81 k-points, 81-point k-mesh for the density and further k-points of its own for the field's response): 41 s on 16 vCPUs (AMD EPYC).", "pydefect, image-charge correction: 2 s on 4 vCPUs (Intel Xeon).", "Our DFT code, PBE-based global hybrid single point with band energies, 2 runs (18 atoms): 3.5 min (45 k-points, bands at 6 k-points) and 17 min (48 k-points, bands at 3 k-points) on 16 vCPUs (Intel Xeon).", "Our DFT code, range-separated hybrid single point, 2 runs (18 atoms): 1.7 min (45 k-points) and 6.7 min (48 k-points) on 16 vCPUs.", "Our DFT code, r²SCAN+SOC single point with band energies (18 atoms, 32 k-points, with a search for the band edges over many further k-points): 28 s on 16 vCPUs (AMD EPYC).", "Our DFT code, PBE-based global hybrid+SOC single point with band energies (18 atoms, 45 k-points, bands at 1 k-point): 4.9 min on 32 vCPUs (AMD EPYC)."]}}